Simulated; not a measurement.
{"material": "amorphous SiO₂/largely crystalline HfO₂ with an oxide layer of 75% Sn and 25% Tc", "family": "dipole layers between amorphous silica and largely crystalline hafnia", "design": {"dopant": "Tc", "codopant": "Sn", "share": 75}, "added_cations_1e14_per_cm2": {"Sn": 5.44, "Tc": 1.81}, "method": "Learned potentials made this structure. NEP89 quenched the two films, and PET-MAD relaxed them, and then, with every mass set to 25 u, melted the middle of the stack at 5000 K, held it at 3200 K for 4.5 ps, cooled it to 1400 K in 9 ps and then to 100 K, and relaxed it. r²SCAN at 500 eV (PAW, Γ point, dipole correction) then relaxed it for up to 12 steps, towards 0.12 eV/Å. Atoms tagged 0 stayed where the potentials put them, and those tagged 2 moved as one body. The undoped stacks' and crystalline oxides' values were calculated beforehand in the DFT code, with the same PAW files. A threshold shift is the vacuum step of a blank, which is the same stack with a layer of HfO₂, less this stack's. In trials with Tc alone, no chain of bonds joined the silica to the hafnia in 8 of 11 cells. The shift of such a cell is that of two separate faces with the oxide between them, and not of a bonded gate stack.", "check_against_measurements": "This method missed its check: for six elements, differences between mean shifts were 0.32 V off, where 0.25 was allowed and predicting no change gives 0.44. That supports a large change's direction, and not its size. The other quantities are unchecked. No measured shift was compared for Sn. No measured shift was compared for Tc.", "limits": "There is no silicon channel, gate metal or fixed charge, and the layer was put at the interface by hand. The potentials have no explicit long-range electrostatics. PET-MAD's energies favour large dipoles more than r²SCAN's do, so it probably exaggerates differences between layers. The slab's free faces can set its gap. The melt's height is fixed by an assumed volume for each oxide, which the added thickness mostly repeats.", "note": "This is one small glass. Its step scatters from glass to glass by 0.6 to 1.2 V, depending on the layer, so only the mean of many is a prediction. A state's shares are as the DFT code divides it among the atoms, and another division would give other shares.", "zero_of_the_shifts": "The blank only adds HfO₂ to HfO₂, which should shift nothing, yet its vacuum step lies 0.26 ± 0.05 V from that of the stack with no layer, for an unknown cause. So the zero of these shifts is unsure by about that much, and those from the blank were mostly more negative than the measured ones.", "threshold_shift_of_all_cells_V": {"mean": 0.016, "standard_error": 0.079, "cells": 110, "mean_from_the_stack_with_no_layer": 0.303}, "r2SCAN": {"vacuum_step_hafnia_less_silica_eV": -1.581, "slab_gap_eV": 1.072, "highest_filled_state_shares": {"O": 0.95, "Si": 0.01, "Hf": 0.04, "Sn": 0.0, "Tc": 0.0}, "lowest_empty_state_shares": {"O": 0.48, "Si": 0.0, "Hf": 0.03, "Sn": 0.01, "Tc": 0.48}, "threshold_shift_V": -0.044, "largest_force_left_eV_per_angstrom": 0.091, "dopants": {"Sn": {"effective_coordination_number": 4.91, "oxygen_bond_angstrom": 2.019, "share_of_its_oxygens_on_Si": 0.37, "share_of_its_oxygens_on_Hf": 0.48}, "Tc": {"effective_coordination_number": 4.59, "oxygen_bond_angstrom": 1.789, "share_of_its_oxygens_on_Si": 0.0, "share_of_its_oxygens_on_Hf": 0.6}}, "Si_O_Si_bridges": 41, "oxygens_on_one_Si": 14, "O_O_bonds": 0}, "structure_from_the_learned_potentials": {"cell_angstrom": [10.5, 10.5, 30.0], "elements": "O Si O O O O O O O O O O O Si Si Si O O Si Si O O O O Si Si O Si Si O Si O Si O O O O Si O Si Si O O O Si O O O O O Si O O O O O O O Si O Si O Si O O Si Si Si Si O O O O Hf O O O Hf O O O Hf O O Hf O O Hf Hf O O Hf O O O O Hf O O O O Hf Hf O Hf O Hf Hf O Hf O O O Hf O O Hf O O Hf O O O Hf Hf O Hf O O O O Hf Hf O O Hf O O O O O Hf O O O O O Sn O O O O O Tc O Tc Sn O O Sn O Sn Sn O O O O Sn O O O", "tags": "100110001110111100110010000011100110110001111101011010011110000111001100121121222111221122211111122121222221211212221121221121112212211221112221111111111111111111111111111", "positions_angstrom": [[7.163, 9.838, 11.007], [8.002, 7.991, 6.013], [7.133, 3.147, 7.384], [7.95, 6.546, 9.412], [1.121, 6.096, 10.498], [8.863, 3.274, 5.476], [6.727, 7.056, 5.626], [1.797, 2.548, 8.463], [8.244, 7.929, 12.254], [6.03, 5.316, 10.373], [2.908, 8.01, 9.731], [3.029, 1.208, 6.549], [9.696, 10.08, 12.028], [5.748, 9.91, 11.823], [0.321, 4.852, 11.149], [5.019, 7.43, 13.704], [7.755, 9.486, 5.351], [6.931, 1.698, 5.127], [4.92, 5.172, 11.549], [1.585, 0.633, 14.45], [6.109, 5.636, 7.759], [7.339, 0.576, 7.487], [0.015, 3.827, 9.943], [2.779, 5.827, 8.365], [5.842, 5.8, 6.172], [6.678, 1.872, 8.254], [9.803, 2.257, 7.932], [6.895, 0.259, 5.929], [4.294, 8.811, 9.425], [6.025, 6.942, 19.071], [1.935, 7.935, 14.306], [10.271, 7.116, 8.144], [10.006, 3.238, 6.613], [0.44, 0.913, 15.543], [5.249, 2.948, 14.999], [5.298, 10.439, 5.931], [3.542, 5.717, 10.93], [4.217, 1.874, 15.713], [10.113, 4.796, 7.059], [2.876, 5.554, 6.765], [8.895, 7.682, 8.802], [7.01, 2.11, 9.823], [5.764, 0.875, 12.498], [4.603, 9.779, 10.678], [8.592, 9.168, 11.298], [3.42, 7.521, 13.838], [8.03, 8.326, 7.598], [5.765, 7.288, 15.12], [1.516, 6.285, 6.18], [2.974, 1.425, 14.765], [10.368, 1.036, 11.855], [4.183, 9.732, 8.097], [5.134, 0.574, 16.085], [0.881, 2.665, 5.964], [4.234, 6.1, 6.041], [9.296, 8.758, 9.904], [1.872, 9.542, 14.413], [1.038, 1.13, 12.967], [2.579, 6.425, 9.86], [3.01, 3.944, 6.571], [10.464, 6.344, 6.72], [6.355, 4.455, 5.357], [4.367, 0.51, 7.134], [0.772, 4.05, 12.512], [0.373, 1.253, 10.309], [6.364, 6.333, 9.189], [2.219, 2.569, 6.883], [7.271, 3.165, 5.771], [0.348, 2.432, 9.2], [5.486, 7.702, 9.272], [9.401, 7.14, 5.714], [5.075, 1.674, 8.037], [7.432, 7.239, 21.222], [9.159, 10.101, 24.445], [4.036, 1.982, 21.3], [9.249, 7.26, 19.313], [5.659, 8.638, 23.052], [9.114, 5.784, 20.771], [2.159, 0.861, 22.865], [2.16, 3.386, 23.053], [7.41, 0.895, 24.821], [7.01, 3.672, 15.322], [2.229, 2.408, 19.375], [1.569, 7.146, 15.673], [7.408, 7.519, 23.341], [3.908, 6.146, 24.813], [5.648, 4.312, 19.082], [3.679, 3.821, 18.594], [2.16, 10.103, 24.446], [3.91, 8.954, 24.873], [9.157, 0.855, 22.862], [5.497, 0.527, 20.671], [0.811, 9.914, 20.446], [3.73, 2.583, 17.071], [3.732, 4.72, 20.568], [8.882, 5.452, 14.461], [7.363, 3.3, 19.45], [3.91, 0.895, 24.816], [2.16, 8.636, 23.054], [7.057, 5.432, 16.374], [5.66, 6.112, 22.86], [2.182, 6.016, 20.733], [3.909, 2.27, 23.346], [9.159, 3.381, 23.057], [5.659, 4.855, 24.442], [7.406, 3.705, 24.871], [3.908, 7.522, 23.343], [0.344, 3.339, 19.345], [7.408, 8.953, 24.868], [2.396, 6.748, 17.418], [7.503, 2.09, 21.171], [0.411, 3.702, 24.871], [7.262, 10.024, 21.037], [5.66, 10.104, 24.445], [9.161, 8.632, 23.053], [0.407, 6.143, 24.821], [9.033, 0.751, 20.758], [3.935, 7.121, 21.266], [9.163, 6.105, 22.861], [2.367, 0.961, 20.748], [2.154, 6.11, 22.863], [3.91, 3.705, 24.871], [0.531, 8.761, 17.864], [9.538, 1.768, 16.623], [0.409, 7.516, 23.347], [6.068, 9.685, 18.746], [5.512, 5.781, 20.704], [5.336, 6.083, 12.823], [0.41, 8.952, 24.873], [7.409, 6.146, 24.813], [1.874, 7.454, 19.305], [2.159, 4.854, 24.445], [7.408, 2.268, 23.347], [7.313, 4.729, 20.98], [7.564, 7.736, 17.193], [0.41, 2.267, 23.345], [5.659, 3.388, 23.051], [0.452, 4.805, 20.886], [0.34, 7.374, 21.197], [0.31, 1.948, 21.15], [5.662, 0.862, 22.864], [9.159, 4.853, 24.445], [0.407, 0.893, 24.817], [9.044, 4.468, 19.197], [5.955, 1.713, 19.087], [8.906, 2.828, 14.998], [4.871, 3.591, 11.814], [9.385, 3.71, 13.246], [3.764, 10.148, 20.354], [9.128, 1.898, 19.096], [9.091, 7.879, 15.032], [5.553, 8.75, 12.916], [9.837, 6.146, 17.081], [0.192, 8.517, 19.49], [9.109, 9.606, 19.501], [8.54, 6.65, 16.177], [6.5, 2.497, 11.706], [7.319, 3.644, 13.144], [9.393, 5.418, 11.794], [7.37, 8.465, 19.609], [0.91, 7.429, 13.137], [5.474, 6.911, 17.083], [6.53, 0.646, 17.443], [9.14, 2.092, 12.09], [4.01, 5.446, 17.254], [3.847, 8.012, 17.278], [1.935, 4.993, 18.701], [9.554, 6.918, 13.212], [0.245, 3.082, 17.414], [7.367, 2.692, 17.061], [8.331, 0.168, 16.886]]}, "structure_after_r2SCAN": {"cell_angstrom": [10.5, 10.5, 30.0], "elements": "O Si O O O O O O O O O O O Si Si Si O O Si Si O O O O Si Si O Si Si O Si O Si O O O O Si O Si Si O O O Si O O O O O Si O O O O O O O Si O Si O Si O O Si Si Si Si O O O O Hf O O O Hf O O O Hf O O Hf O O Hf Hf O O Hf O O O O Hf O O O O Hf Hf O Hf O Hf Hf O Hf O O O Hf O O Hf O O Hf O O O Hf Hf O Hf O O O O Hf Hf O O Hf O O O O O Hf O O O O O Sn O O O O O Tc O Tc Sn O O Sn O Sn Sn O O O O Sn O O O", "tags": "100110001110111100110010000011100110110001111101011010011110000111001100121121222111221122211111122121222221211212221121221121112212211221112221111111111111111111111111111", "positions_angstrom": [[7.117, 9.873, 10.974], [8.002, 7.991, 6.013], [7.133, 3.147, 7.384], [7.93, 6.567, 9.424], [1.097, 6.094, 10.434], [8.863, 3.274, 5.476], [6.727, 7.056, 5.626], [1.797, 2.548, 8.463], [8.167, 7.913, 12.178], [6.0, 5.302, 10.364], [2.848, 8.05, 9.681], [3.029, 1.208, 6.549], [9.629, 10.068, 12.036], [5.7, 9.943, 11.778], [0.33, 4.849, 11.097], [4.983, 7.461, 13.624], [7.755, 9.486, 5.351], [6.931, 1.698, 5.127], [4.877, 5.218, 11.53], [1.594, 0.594, 14.313], [6.109, 5.636, 7.759], [7.339, 0.576, 7.487], [0.053, 3.755, 9.965], [2.779, 5.827, 8.365], [5.842, 5.8, 6.172], [6.678, 1.872, 8.254], [9.803, 2.257, 7.932], [6.895, 0.259, 5.929], [4.259, 8.814, 9.412], [5.994, 6.946, 18.836], [1.879, 7.906, 14.125], [10.271, 7.116, 8.144], [10.006, 3.238, 6.613], [0.442, 0.905, 15.392], [5.25, 2.944, 14.817], [5.298, 10.439, 5.931], [3.525, 5.842, 10.946], [4.228, 1.852, 15.509], [10.113, 4.796, 7.059], [2.876, 5.554, 6.765], [8.895, 7.682, 8.802], [6.986, 2.127, 9.824], [5.681, 0.903, 12.464], [4.543, 9.793, 10.662], [8.536, 9.183, 11.266], [3.381, 7.483, 13.713], [8.03, 8.326, 7.598], [5.732, 7.415, 15.066], [1.516, 6.285, 6.18], [2.974, 1.403, 14.595], [10.369, 0.979, 11.778], [4.183, 9.732, 8.097], [5.133, 0.54, 15.855], [0.881, 2.665, 5.964], [4.234, 6.1, 6.041], [9.276, 8.78, 9.891], [1.866, 9.5, 14.33], [1.092, 1.062, 12.823], [2.553, 6.465, 9.83], [3.01, 3.944, 6.571], [10.464, 6.344, 6.72], [6.355, 4.455, 5.357], [4.367, 0.51, 7.134], [0.753, 4.162, 12.53], [0.351, 1.148, 10.224], [6.348, 6.337, 9.187], [2.219, 2.569, 6.883], [7.271, 3.165, 5.771], [0.356, 2.381, 9.18], [5.444, 7.69, 9.298], [9.401, 7.14, 5.714], [5.075, 1.674, 8.037], [7.355, 7.243, 20.99], [9.096, 10.1, 24.233], [3.986, 2.003, 21.07], [9.202, 7.245, 19.103], [5.595, 8.636, 22.84], [9.035, 5.771, 20.563], [2.096, 0.859, 22.653], [2.096, 3.385, 22.841], [7.346, 0.893, 24.609], [6.992, 3.705, 15.159], [2.176, 2.408, 19.153], [1.454, 7.037, 15.424], [7.345, 7.518, 23.13], [3.844, 6.144, 24.601], [5.586, 4.32, 18.86], [3.628, 3.792, 18.382], [2.096, 10.102, 24.234], [3.847, 8.952, 24.661], [9.094, 0.854, 22.65], [5.429, 0.547, 20.483], [0.892, 9.873, 20.092], [3.756, 2.547, 16.884], [3.685, 4.686, 20.367], [8.772, 5.469, 14.302], [7.299, 3.305, 19.211], [3.846, 0.894, 24.604], [2.096, 8.634, 22.842], [7.004, 5.481, 16.213], [5.596, 6.11, 22.648], [2.148, 5.952, 20.557], [3.845, 2.269, 23.134], [9.095, 3.38, 22.845], [5.596, 4.853, 24.23], [7.342, 3.704, 24.66], [3.844, 7.52, 23.131], [0.29, 3.341, 19.132], [7.344, 8.952, 24.656], [2.23, 6.68, 17.192], [7.429, 2.102, 20.951], [0.347, 3.701, 24.66], [7.188, 10.035, 20.811], [5.596, 10.103, 24.233], [9.097, 8.631, 22.842], [0.343, 6.142, 24.61], [8.946, 0.785, 20.556], [3.869, 7.098, 21.03], [9.099, 6.103, 22.649], [2.322, 0.981, 20.539], [2.09, 6.108, 22.651], [3.846, 3.703, 24.659], [0.472, 8.643, 17.645], [9.523, 1.756, 16.441], [0.345, 7.514, 23.135], [6.027, 9.637, 18.475], [5.458, 5.778, 20.495], [5.358, 6.088, 12.819], [0.346, 8.951, 24.661], [7.345, 6.145, 24.601], [1.785, 7.378, 19.11], [2.095, 4.852, 24.233], [7.344, 2.266, 23.135], [7.246, 4.731, 20.76], [7.609, 7.829, 17.056], [0.346, 2.266, 23.134], [5.595, 3.386, 22.839], [0.382, 4.807, 20.69], [0.279, 7.408, 20.985], [0.257, 1.903, 20.921], [5.598, 0.86, 22.652], [9.096, 4.851, 24.233], [0.343, 0.891, 24.605], [8.984, 4.472, 18.988], [5.917, 1.69, 18.874], [8.875, 2.842, 14.857], [4.721, 3.636, 11.78], [9.347, 3.706, 13.107], [3.714, 10.158, 20.149], [9.074, 1.887, 18.873], [9.093, 7.878, 14.869], [5.525, 8.777, 12.865], [9.744, 6.142, 16.851], [0.19, 8.455, 19.31], [9.108, 9.581, 19.386], [8.44, 6.729, 16.011], [6.327, 2.534, 11.633], [7.282, 3.629, 12.994], [9.347, 5.389, 11.647], [7.338, 8.495, 19.41], [0.85, 7.486, 12.928], [5.301, 6.935, 16.945], [6.5, 0.642, 17.228], [9.208, 2.084, 12.015], [3.909, 5.435, 17.051], [3.643, 7.986, 17.094], [1.854, 4.953, 18.496], [9.521, 6.88, 13.04], [0.2, 3.108, 17.208], [7.323, 2.711, 16.895], [8.296, 0.153, 16.688]]}, "run_times": ["melt and quench of 2 cells with the learned potential PET-MAD, 64 runs (171 atoms): 4,347 to 7,940 s each on 4 vCPUs (AMD EPYC).", "r²SCAN relaxation, 126 runs (171 atoms): 133 to 1,594 s each on 16 vCPUs (AMD EPYC, Intel Xeon).", "HSE06 single point, 4 runs (171 atoms): 742 to 1,314 s each on 16 vCPUs (AMD EPYC)."]}